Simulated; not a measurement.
{"formula": "C10H8N14Zn", "space_group": "P-1", "property": "electric field gradients and quadrupole couplings", "method": {"name": "r²SCAN+rVV10", "program": "dft", "known_error": "In our tests on 74 crystals, 83 quadrupole couplings of various elements lay typically 10% from the measured ones, and within 25% four times in five, though small ones can be far off."}, "notes": ["The gradients are for atoms at rest. Vzz is the tensor's principal value of largest size. A coupling is the size of eQVzz/h, for the isotope's tabulated quadrupole moment Q (Stone, IAEA, INDC(NDS)-0833, 2021). A site's number counts its element's sites in the structure's order.", "Our tests had no ²H, and no ¹⁴N in a molecule. Where water or a CH₃, NH₃ or NH₄ group turns, a measured coupling is an average, and can be far smaller.", "The remaining notes are on the crystal's structure and ground state.", "r²SCAN makes azides too stable beside N₂. So an azide can seem stable though the real one would release energy by giving off N₂.", "The gap in r²SCAN+rVV10 is typically 20 to 30% too narrow, by our tests."], "structure": {"cell": {"a": 8.083, "b": 8.125, "c": 11.707, "alpha": 109.82, "beta": 90.24, "gamma": 99.67}, "sites": [["Zn", "2i", 0.2007, 0.0178, 0.4808], ["C", "2i", 0.1561, 0.0573, 0.1217], ["C", "2i", 0.1666, 0.0018, 0.2202], ["C", "2i", 0.1698, 0.2388, 0.1427], ["C", "2i", 0.1951, 0.3576, 0.2627], ["C", "2i", 0.2036, 0.2883, 0.3549], ["C", "2i", 0.2583, 0.7466, 0.5963], ["C", "2i", 0.2909, 0.0285, 0.7372], ["C", "2i", 0.3177, 0.6792, 0.6787], ["C", "2i", 0.3505, 0.9744, 0.8268], ["C", "2i", 0.3649, 0.7966, 0.797], ["N", "2i", 0.026, 0.1765, 0.5803], ["N", "2i", 0.0559, 0.2924, 0.6773], ["N", "2i", 0.0852, 0.4051, 0.7705], ["N", "2i", 0.1599, 0.2882, 0.0397], ["N", "2i", 0.1734, 0.4476, 0.0534], ["N", "2i", 0.1847, 0.5855, 0.0492], ["N", "2i", 0.1892, 0.1143, 0.3354], ["N", "2i", 0.2465, 0.918, 0.6231], ["N", "2i", 0.3466, 0.8274, 0.3639], ["N", "2i", 0.4089, 0.2387, 0.5658], ["N", "2i", 0.4279, 0.7479, 0.8901], ["N", "2i", 0.4419, 0.5919, 0.8681], ["N", "2i", 0.464, 0.4561, 0.8632], ["N", "2i", 0.469, 0.7959, 0.3998], ["H", "2i", 0.1386, 0.9615, 0.0302], ["H", "2i", 0.1586, 0.8623, 0.2069], ["H", "2i", 0.208, 0.5, 0.2833], ["H", "2i", 0.2235, 0.3741, 0.4494], ["H", "2i", 0.2189, 0.662, 0.5034], ["H", "2i", 0.2805, 0.1662, 0.7567], ["H", "2i", 0.3288, 0.5402, 0.6515], ["H", "2i", 0.388, 0.0683, 0.9174]], "relaxed_in": "r²SCAN+rVV10", "starting_structure": "a measured one from the Crystallography Open Database"}, "values": {"sites": {"Zn": {"Vzz_1e21_V_per_m2": -4.08, "asymmetry": 0.25, "isotope": "67Zn", "quadrupole_coupling_size_MHz": 12.0, "highest_NQR_line_MHz": 3.56}, "C1": {"Vzz_1e21_V_per_m2": 2.36, "asymmetry": 0.29}, "C2": {"Vzz_1e21_V_per_m2": 3.33, "asymmetry": 0.79}, "C3": {"Vzz_1e21_V_per_m2": -3.54, "asymmetry": 0.25}, "C4": {"Vzz_1e21_V_per_m2": 2.13, "asymmetry": 0.32}, "C5": {"Vzz_1e21_V_per_m2": 3.05, "asymmetry": 0.71}, "C6": {"Vzz_1e21_V_per_m2": 2.93, "asymmetry": 0.74}, "C7": {"Vzz_1e21_V_per_m2": 3.18, "asymmetry": 0.79}, "C8": {"Vzz_1e21_V_per_m2": 2.3, "asymmetry": 0.31}, "C9": {"Vzz_1e21_V_per_m2": 2.5, "asymmetry": 0.26}, "C10": {"Vzz_1e21_V_per_m2": -3.61, "asymmetry": 0.18}, "N1": {"Vzz_1e21_V_per_m2": 6.62, "asymmetry": 0.13, "Vzz_axis": "towards a neighbouring N", "isotope": "14N", "quadrupole_coupling_size_MHz": 3.27, "highest_NQR_line_MHz": 2.56}, "N2": {"Vzz_1e21_V_per_m2": -1.0, "asymmetry": 0.09, "Vzz_axis": "towards a neighbouring N", "isotope": "14N", "quadrupole_coupling_size_MHz": 0.495, "highest_NQR_line_MHz": 0.383}, "N3": {"Vzz_1e21_V_per_m2": -2.04, "asymmetry": 0.54, "Vzz_axis": "at 89° to its shortest bond (to N)", "isotope": "14N", "quadrupole_coupling_size_MHz": 1.01, "highest_NQR_line_MHz": 0.896}, "N4": {"Vzz_1e21_V_per_m2": 10.3, "asymmetry": 0.16, "Vzz_axis": "at 14° to its shortest bond (to N)", "isotope": "14N", "quadrupole_coupling_size_MHz": 5.11, "highest_NQR_line_MHz": 4.03}, "N5": {"Vzz_1e21_V_per_m2": 1.55, "asymmetry": 0.75, "Vzz_axis": "at 54° to its shortest bond (to N)", "isotope": "14N", "quadrupole_coupling_size_MHz": 0.768, "highest_NQR_line_MHz": 0.72}, "N6": {"Vzz_1e21_V_per_m2": 4.44, "asymmetry": 0.15, "Vzz_axis": "at 86° to its shortest bond (to N)", "isotope": "14N", "quadrupole_coupling_size_MHz": 2.2, "highest_NQR_line_MHz": 1.73}, "N7": {"Vzz_1e21_V_per_m2": -6.37, "asymmetry": 0.04, "Vzz_axis": "at 59° to its shortest bond (to C)", "isotope": "14N", "quadrupole_coupling_size_MHz": 3.15, "highest_NQR_line_MHz": 2.4}, "N8": {"Vzz_1e21_V_per_m2": -6.56, "asymmetry": 0.05, "Vzz_axis": "at 59° to its shortest bond (to C)", "isotope": "14N", "quadrupole_coupling_size_MHz": 3.24, "highest_NQR_line_MHz": 2.48}, "N9": {"Vzz_1e21_V_per_m2": 4.09, "asymmetry": 0.35, "Vzz_axis": "towards a neighbouring N", "isotope": "14N", "quadrupole_coupling_size_MHz": 2.02, "highest_NQR_line_MHz": 1.69}, "N10": {"Vzz_1e21_V_per_m2": 4.25, "asymmetry": 0.25, "Vzz_axis": "towards a neighbouring N", "isotope": "14N", "quadrupole_coupling_size_MHz": 2.1, "highest_NQR_line_MHz": 1.7}, "N11": {"Vzz_1e21_V_per_m2": 10.2, "asymmetry": 0.16, "Vzz_axis": "at 14° to its shortest bond (to N)", "isotope": "14N", "quadrupole_coupling_size_MHz": 5.02, "highest_NQR_line_MHz": 3.96}, "N12": {"Vzz_1e21_V_per_m2": 1.67, "asymmetry": 0.64, "Vzz_axis": "at 57° to its shortest bond (to N)", "isotope": "14N", "quadrupole_coupling_size_MHz": 0.826, "highest_NQR_line_MHz": 0.751}, "N13": {"Vzz_1e21_V_per_m2": 4.43, "asymmetry": 0.03, "Vzz_axis": "at 86° to its shortest bond (to N)", "isotope": "14N", "quadrupole_coupling_size_MHz": 2.19, "highest_NQR_line_MHz": 1.66}, "N14": {"Vzz_1e21_V_per_m2": -1.13, "asymmetry": 0.54, "Vzz_axis": "towards a neighbouring N", "isotope": "14N", "quadrupole_coupling_size_MHz": 0.558, "highest_NQR_line_MHz": 0.493}, "H1": {"Vzz_1e21_V_per_m2": 2.89, "asymmetry": 0.06, "isotope": "2H", "quadrupole_coupling_size_MHz": 0.2, "highest_NQR_line_MHz": 0.153}, "H2": {"Vzz_1e21_V_per_m2": 2.82, "asymmetry": 0.08, "isotope": "2H", "quadrupole_coupling_size_MHz": 0.195, "highest_NQR_line_MHz": 0.15}, "H3": {"Vzz_1e21_V_per_m2": 2.76, "asymmetry": 0.1, "isotope": "2H", "quadrupole_coupling_size_MHz": 0.191, "highest_NQR_line_MHz": 0.148}, "H4": {"Vzz_1e21_V_per_m2": 2.86, "asymmetry": 0.08, "isotope": "2H", "quadrupole_coupling_size_MHz": 0.198, "highest_NQR_line_MHz": 0.153}, "H5": {"Vzz_1e21_V_per_m2": 2.85, "asymmetry": 0.07, "isotope": "2H", "quadrupole_coupling_size_MHz": 0.197, "highest_NQR_line_MHz": 0.151}, "H6": {"Vzz_1e21_V_per_m2": 2.8, "asymmetry": 0.07, "isotope": "2H", "quadrupole_coupling_size_MHz": 0.194, "highest_NQR_line_MHz": 0.149}, "H7": {"Vzz_1e21_V_per_m2": 2.75, "asymmetry": 0.1, "isotope": "2H", "quadrupole_coupling_size_MHz": 0.19, "highest_NQR_line_MHz": 0.147}, "H8": {"Vzz_1e21_V_per_m2": 2.84, "asymmetry": 0.07, "isotope": "2H", "quadrupole_coupling_size_MHz": 0.197, "highest_NQR_line_MHz": 0.151}}}, "ground_state": {"method": "r²SCAN+rVV10", "program": "dft", "energy_above_hull_meV_per_atom": 377, "magnetic_order": "none"}, "notes_on_the_results": {"notes": ["By Löwdin's projections, N1's p orbital along the axis of Vzz holds 1.18 electrons, and the two across it 1.45 each on average; N11's p orbital along the axis of Vzz holds 0.99 electrons, and the two across it 1.42 each on average; N4's p orbital along the axis of Vzz holds 0.99 electrons, and the two across it 1.43 each on average. These counts move charge from anions to cations, so they compare only between sites with like neighbours, and to about 0.03 electron. In our tests such counts followed large changes of a gradient, but not always those of about 10%."]}, "run_times": {"this_property": ["r²SCAN+rVV10 single point with electric field gradients (66 atoms, 72 k-points): 44 s on 16 vCPUs (AMD EPYC).", "r²SCAN+rVV10 single point (66 atoms, 72 k-points): 76 s on 16 vCPUs (AMD EPYC).", "Together these used 32 vCPU-minutes."]}}